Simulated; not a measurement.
{"formula": "SnGeS2", "space_group": "Pmc2_1", "property": "relaxed structure and formation energy", "method": {"name": "r²SCAN+rVV10", "program": "dft", "known_error": "On layered crystals in our tests, it missed measured formation enthalpies by 0.08 eV per atom and volumes by 1.9% on average. Its competing phases and elements may have used any of our builds. Put on one zero, their energies agreed within 0.13 meV per atom in nine of ten, but about one magnetic run in fifty ended in another state."}, "notes": ["A learned potential took the relaxation's first steps, and DFT finished it. No distortion of lower symmetry was looked for, except any that an order of spins or orbitals brings, so the crystal may be unstable against one.", "The values with spin–orbit coupling rest on a further run, with no atom moved. All the others leave it out.", "The hull is built from a list of measured and predicted phases of these elements, in the same method. Most of those were relaxed by a learned potential and then loosely by DFT, which in a few left the potential's cell as it was.", "A label such as S1 counts that element's sites, in the structure's order.", "The formation energy is relative to grey Sn, diamond Ge and orthorhombic S₈.", "Our list of phases has no other structure of this formula, so none was compared."], "caution": "Some of these results are doubtful; see the notes after them.", "values": {"formation_energy_eV_per_atom": -0.394, "energy_above_hull_meV_per_atom": 20, "cohesive_energy_eV_per_atom": 3.81, "band_gap_eV": 1.05, "gap_is_direct": false, "least_direct_gap_eV": 1.44, "density_g_per_cm3": 4.68, "volume_Å3_per_atom": 22.68, "magnetic_order": "none", "formation_energy_with_spin_orbit_eV_per_atom": -0.388, "band_gap_with_spin_orbit_eV": 1.03, "least_direct_gap_with_spin_orbit_eV": 1.42, "dimensions_of_bonding": 2, "is_polar": true, "nearest_neighbours_Å": {"Ge–S": 2.4, "Sn–S": 2.62}, "neighbours": {"Sn": "6 S (3 at 2.62 to 2.70 and 3 at 3.26 to 3.32 Å) and 2 Ge at 3.40 Å [1 more S at 3.90 Å]", "Ge": "3 S (1 at 2.40 and 2 at 2.46 Å) and 2 Sn at 3.40 Å [GeS₃, with angles of 93 and 101°]", "S1": "2 Ge at 2.46 Å and 2 Sn at 2.70 and 3.26 Å", "S2": "1 Ge at 2.40 Å and 4 Sn (2 at 2.62 and 2 at 3.32 Å)"}, "shortest_distances_of_other_pairs_Å": {"Sn–Sn": 3.78, "Ge–Ge": 3.78}, "lowest_mixture_of_other_formulas": [{"formula": "SnGeS3", "space_group": "P2_1/c", "share_of_atoms": 0.625, "formation_energy_eV_per_atom": -0.454, "structure_is_from": "the Materials Project"}, {"formula": "SnS", "space_group": "Pnma", "share_of_atoms": 0.25, "formation_energy_eV_per_atom": -0.522, "structure_is_from": "the Materials Project"}, {"formula": "Ge", "share_of_atoms": 0.125}], "energy_above_that_mixture_meV_per_atom": 20}, "structure": {"cell": {"a": 3.777, "b": 4.446, "c": 10.802}, "sites": [["Sn", "2a", 0, 0.1217, 0], ["Ge", "2b", 0.5, 0.3877, 0.2381], ["S", "2a", 0, 0.262, 0.7571], ["S", "2b", 0.5, 0.273, 0.4552]], "relaxed_in": "r²SCAN+rVV10", "before_relaxation": {"source": "a calculated one from the Open Quantum Materials Database", "space_group": "Pmc2_1", "cell": {"a": 3.846, "b": 4.392, "c": 11.002}, "sites": [["Sn", "2a", 0, 0.1324, 0], ["Ge", "2b", 0.5, 0.3853, 0.2429], ["S", "2a", 0, 0.2549, 0.7593], ["S", "2b", 0.5, 0.277, 0.4586]]}}, "notes_on_the_results": {"notes": ["Through its 6 S, Sn shares edges with 4 Sn and 2 Ge, and corners with 6 Sn (Sn–S–Sn 135 to 158°) and 4 Ge. Through its 3 S, Ge shares edges with 2 Sn, and corners with 4 Sn and 2 Ge (Ge–S–Ge 101°).", "The strongest bonds, judged by their lengths, form layers, and the shortest contact between those is Sn–S at 3.26 Å.", "The relaxed crystal is itself among the listed phases, one from OQMD.", "No moments survive from a start with parallel spins.", "The band gap is indirect, from the zone-boundary point k = (0, 0.5, 0) to a point near k = (0.5, 0.11, 0). The least direct gap lies at the zone-boundary point k = (0, 0.5, 0). Here k is in the reciprocal axes of the conventional cell.", "At its size, the gap in r²SCAN+rVV10 is typically 20 to 40% too narrow, by our tests, and can be under half the real one."]}, "run_times": {"relaxation_and_ground_state": ["The learned potential PET-MAD, first guess at the structure, which DFT may not use (8 atoms): 15 s on 4 vCPUs (Intel Xeon).", "r²SCAN+rVV10 single point, 2 runs (8 atoms): 7 s (40 k-points) and 14 s (60 k-points, spin-polarised) on 4 vCPUs (AMD EPYC).", "r²SCAN+rVV10 relaxation (8 atoms, 60 k-points, 10 steps): 27 s on 4 vCPUs (AMD EPYC).", "r²SCAN+rVV10 relaxation (8 atoms, 210 k-points, 7 steps): 9 s on 16 vCPUs (AMD EPYC).", "r²SCAN+rVV10 single point with band energies, 3 runs (8 atoms, 60 k-points): from 9 s (bands at 7 k-points) to 20 s (bands at 86 k-points) on 4 vCPUs (AMD EPYC), summing to 39 s.", "r²SCAN+rVV10+SOC single point with band energies (8 atoms, 40 k-points, bands at 14 k-points): 6 s on 16 vCPUs (AMD EPYC).", "Together these used 11 vCPU-minutes."]}}